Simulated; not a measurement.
{"material": "amorphous Hf₀.₉Sr₀.₁O₁.₉ on monolayer MoS₂", "family": "amorphous insulators on monolayer channels", "design": {"channel": "MoS2", "host": "Hf", "guest": "Sr", "share": 0.1, "nitrogen": 0}, "what": "one periodic stack of amorphous Hf₀.₉Sr₀.₁O₁.₉ and monolayer MoS₂, with two interfaces", "formula": "Hf34Mo12Sr4H8O76S24", "method": "A stack is periodic, with one perfect trigonal prismatic sheet of 12 formula units between the two faces of a film of the insulator. The film was melted and quenched alone by the learned potential PET-MAD, with every mass set to 25 u, and four hydrogens on each face, which extra anions balance (two H₂O in an oxide). Restraints kept it within 21 Å, the anions apart, and each hydrogen on an anion near its face. That potential, with D3's dispersion, laid the sheet on the film and set the stack's height. Then r²SCAN+rVV10 relaxed its atoms for up to about eight steps at Γ, and r²SCAN at one other k-point lined up the sheet and the film's middle by the potentials at their atoms. The insulator's edges are medians over 6 cells of the glass alone, which PET-MAD quenched and r²SCAN relaxed. They are from PBE0 with 1/ε∞ of exact exchange, in one snapshot of PET-MAD's zero-point and 300 K vibrations. The sheet is cut from the 2H crystal, as r²SCAN+rVV10 relaxes that. Its edges are the free sheet's in HSE06, each moved as spin–orbit coupling moves r²SCAN's. The code is our DFT code, but for the crystal, the spin–orbit shifts and the glass's ε∞, which are VASP's.", "check_against_measurements": {"summary": "This method failed its check, against 20 barriers for holes by photoemission on MoS₂ and WS₂ of one or more layers. A change of insulator was 1.31 eV off (root mean square), where 0.5 was allowed and predicting no change gives 1.28. The values were 1.0 eV off, and the worst, one each of TiO₂ and ZnO, 2.5 eV. Three changes of channel on silica were 0.95 eV off, against 0.57. Six conduction edges by internal photoemission were from 0.4 eV too low to 1.4 eV too high. These figures are from before hydrogen was tethered to the anions in the melt. The channel's gap, which the barrier for electrons subtracts, is unchecked, as are the density, the permittivity and the bonds.", "properties": {}}, "caveats": ["The barriers rest on the dipoles of the film's faces, which the potential and the assumed amount of hydrogen set, and the standard errors leave that out. The potential feels no long-range field, and nothing keeps a film unpolarised. So a stack's barriers are for the film's middle, between faces whose own can differ by 2 eV. An insulator that is grown on a sheet may meet it quite differently, and its screening of the sheet's gap isn't included.", "A stack has a gap if r²SCAN gives it over 0.3 eV at its one k-point. The others are averaged in, and the mean is unsound if they are the majority.", "By our own rule, a cell is partly crystallised if its cations' strongest Bragg peak is over half a perfect crystal's. Glassy ones have 0.15 to 0.4 of it, and some lie between.", "The hybrid's gaps of these glasses can miss those of real films by about 2 eV either way. Silica's is 9.9 eV against a measured 8.9 (Afanas'ev and Stesmans, 2000).", "The quick quench leaves defects in some films, such as molecules of water, or silicon with under four anions."], "against_photoemission": "This very pair wasn't compared. In the check's HfO₂ on multilayer MoS₂, the barrier for holes is 0.19 eV above the median of 2 series of measurements (whose values span 0.2 eV). This design may miss by another amount.", "this_stack": {"electron_barrier_ev": 3.257, "hole_barrier_ev": 0.782, "r2scan_gap_at_one_k_point_ev": 1.873}, "mean_of_all_stacks": {"electron_barrier_ev": 2.773, "hole_barrier_ev": 1.268, "percent_with_a_gap": 100.0}, "partly_crystallised": false, "strongest_bragg_peak_of_the_cations": 0.182, "closest_pair_across_without_hydrogen": {"atoms": "S–O", "angstrom": 2.89}, "hydrogens_on_no_anion": 0, "oxygens_with_two_or_more_hydrogens": 1, "quench_ps": 13.8, "structure_from_learned_potential": {"lattice_angstrom": [[11.0, 0.0, 0.0], [-5.5, 9.526, 0.0], [0.0, 0.0, 23.85]], "sites_fractional": [["Mo", 0.1775, 0.6668, 0.0581], ["S", 0.8434, 0.3322, 0.9932], ["S", 0.8467, 0.3336, 0.1238], ["Mo", 0.3431, 0.9971, 0.0596], ["S", 0.0104, 0.665, 0.9925], ["S", 0.0112, 0.6673, 0.1231], ["Mo", 0.1791, 0.166, 0.0586], ["S", 0.8444, 0.8324, 0.9919], ["S", 0.8461, 0.8353, 0.1218], ["Mo", 0.3449, 0.4997, 0.0582], ["S", 0.0132, 0.1675, 0.9925], ["S", 0.0099, 0.1658, 0.1224], ["Mo", 0.5102, 0.8325, 0.0577], ["S", 0.1782, 0.501, 0.9928], ["S", 0.1773, 0.4998, 0.1229], ["Mo", 0.5126, 0.3337, 0.0609], ["S", 0.1803, 0.0007, 0.9929], ["S", 0.1762, 0.9987, 0.1239], ["Mo", 0.6785, 0.6667, 0.0576], ["S", 0.349, 0.3326, 0.995], ["S", 0.3436, 0.3338, 0.1246], ["Mo", 0.8438, 0.9988, 0.0567], ["S", 0.5102, 0.6657, 0.9923], ["S", 0.5115, 0.6673, 0.1228], ["Mo", 0.6807, 0.1657, 0.0595], ["S", 0.3438, 0.8334, 0.993], ["S", 0.3445, 0.831, 0.1236], ["Mo", 0.8452, 0.499, 0.0584], ["S", 0.5127, 0.1663, 0.9982], ["S", 0.5122, 0.1647, 0.1251], ["Mo", 0.0115, 0.833, 0.0573], ["S", 0.6771, 0.4972, 0.9936], ["S", 0.6808, 0.5021, 0.1238], ["Mo", 0.0105, 0.3334, 0.0577], ["S", 0.6755, 0.9992, 0.9921], ["S", 0.6782, 0.9969, 0.1232], ["Hf", 0.4377, 0.2485, 0.7026], ["Hf", 0.3105, 0.5972, 0.3455], ["O", 0.2404, 0.1386, 0.6467], ["O", 0.3402, 0.3353, 0.4925], ["O", 0.9476, 0.7781, 0.5544], ["O", 0.2225, 0.684, 0.3952], ["O", 0.5271, 0.4619, 0.6971], ["O", 0.9285, 0.2042, 0.7101], ["O", 0.3305, 0.4367, 0.3093], ["Hf", 0.0669, 0.1402, 0.6824], ["O", 0.2075, 0.044, 0.8311], ["O", 0.2517, 0.3651, 0.8862], ["O", 0.7503, 0.4709, 0.8449], ["Hf", 0.6286, 0.2108, 0.573], ["O", 0.1812, 0.4464, 0.4058], ["Hf", 0.4842, 0.416, 0.3688], ["O", 0.0997, 0.7464, 0.4656], ["O", 0.7161, 0.1566, 0.8464], ["O", 0.6962, 0.8924, 0.4031], ["Sr", 0.0005, 0.6756, 0.3591], ["Hf", 0.0037, 0.9621, 0.8201], ["O", 0.9553, 0.1271, 0.416], ["Hf", 0.6709, 0.7095, 0.4437], ["O", 0.1583, 0.5891, 0.2934], ["O", 0.4911, 0.7395, 0.3047], ["O", 0.996, 0.5069, 0.5511], ["O", 0.5284, 0.2565, 0.3801], ["O", 0.237, 0.2352, 0.7354], ["O", 0.7701, 0.6747, 0.762], ["O", 0.3893, 0.9477, 0.3645], ["Hf", 0.8783, 0.1706, 0.7941], ["O", 0.8945, 0.3623, 0.7832], ["O", 0.542, 0.7342, 0.8245], ["O", 0.8184, 0.9835, 0.8569], ["Hf", 0.2419, 0.209, 0.5652], ["O", 0.8834, 0.8598, 0.4661], ["O", 0.642, 0.6296, 0.5321], ["O", 0.0558, 0.177, 0.8211], ["O", 0.7209, 0.7099, 0.2242], ["O", 0.6088, 0.5128, 0.308], ["O", 0.2711, 0.0118, 0.4467], ["O", 0.8931, 0.5588, 0.6745], ["O", 0.9231, 0.7956, 0.8703], ["O", 0.5165, 0.9556, 0.4777], ["O", 0.5531, 0.2459, 0.4999], ["Sr", 0.2783, 0.5919, 0.8468], ["Hf", 0.9505, 0.2781, 0.5601], ["O", 0.1036, 0.11, 0.5029], ["O", 0.3288, 0.8115, 0.6223], ["Sr", 0.695, 0.0087, 0.6656], ["O", 0.415, 0.9221, 0.8386], ["O", 0.4817, 0.1672, 0.6317], ["O", 0.8111, 0.269, 0.6227], ["O", 0.3758, 0.608, 0.5999], ["Hf", 0.8927, 0.3849, 0.6976], ["Hf", 0.5434, 0.4225, 0.5169], ["O", 0.7614, 0.6841, 0.6333], ["Hf", 0.0859, 0.9121, 0.4935], ["O", 0.9475, 0.9765, 0.7404], ["Sr", 0.611, 0.9944, 0.3254], ["Hf", 0.1544, 0.2675, 0.441], ["Hf", 0.7313, 0.0358, 0.4663], ["O", 0.7927, 0.7301, 0.3702], ["O", 0.6939, 0.9979, 0.764], ["O", 0.6434, 0.8352, 0.5046], ["O", 0.0947, 0.2453, 0.6059], ["Hf", 0.3271, 0.864, 0.4421], ["O", 0.9184, 0.9583, 0.6383], ["Hf", 0.2495, 0.8693, 0.7859], ["O", 0.0875, 0.9433, 0.3605], ["O", 0.2349, 0.0113, 0.5583], ["Hf", 0.8957, 0.5925, 0.5914], ["Hf", 0.4695, 0.8088, 0.5542], ["Hf", 0.2818, 0.2632, 0.8177], ["O", 0.3015, 0.7026, 0.5013], ["Hf", 0.289, 0.6456, 0.6715], ["Hf", 0.2761, 0.9621, 0.6368], ["O", 0.779, 0.2359, 0.5064], ["O", 0.4847, 0.6696, 0.7001], ["O", 0.8499, 0.0626, 0.5433], ["O", 0.4663, 0.2718, 0.7874], ["O", 0.4875, 0.5988, 0.3985], ["O", 0.3328, 0.0161, 0.7209], ["O", 0.0394, 0.818, 0.7677], ["O", 0.1001, 0.4834, 0.6778], ["Hf", 0.9089, 0.9498, 0.3731], ["Hf", 0.6628, 0.7174, 0.301], ["O", 0.4956, 0.1905, 0.8781], ["Hf", 0.8024, 0.8511, 0.5642], ["O", 0.7079, 0.4353, 0.571], ["O", 0.2763, 0.2449, 0.3823], ["O", 0.6345, 0.491, 0.4382], ["Hf", 0.9092, 0.7936, 0.6947], ["Hf", 0.3083, 0.0782, 0.3618], ["O", 0.2892, 0.7383, 0.7442], ["O", 0.1125, 0.6853, 0.8356], ["Hf", 0.6003, 0.933, 0.8351], ["O", 0.0929, 0.3661, 0.5012], ["O", 0.4344, 0.3871, 0.5918], ["Hf", 0.1038, 0.5471, 0.4665], ["O", 0.8082, 0.9327, 0.3025], ["O", 0.0804, 0.8226, 0.6548], ["O", 0.5701, 0.0104, 0.5821], ["O", 0.664, 0.2845, 0.7239], ["O", 0.3399, 0.1225, 0.2817], ["Hf", 0.5399, 0.5861, 0.6281], ["O", 0.7117, 0.1535, 0.4023], ["Hf", 0.7025, 0.3106, 0.434], ["Hf", 0.6596, 0.2907, 0.8089], ["O", 0.626, 0.8065, 0.6085], ["Hf", 0.918, 0.6514, 0.8238], ["Hf", 0.5576, 0.6079, 0.7641], ["O", 0.9072, 0.4693, 0.4262], ["O", 0.3819, 0.4684, 0.7974], ["H", 0.6911, 0.6168, 0.2108], ["H", 0.1526, 0.562, 0.2547], ["H", 0.3322, 0.1427, 0.2434], ["H", 0.2504, 0.3435, 0.3087], ["H", 0.5279, 0.193, 0.9165], ["H", 0.1751, 0.3053, 0.9105], ["H", 0.8473, 0.0152, 0.895], ["H", 0.4393, 0.0899, 0.8693]]}, "structure_after_r2scan": {"lattice_angstrom": [[11.0, 0.0, 0.0], [-5.5, 9.526, 0.0], [0.0, 0.0, 23.85]], "sites_fractional": [["Mo", 0.2399, 0.68, 0.065], ["S", 0.9066, 0.3459, 0.9994], ["S", 0.9084, 0.3472, 0.1308], ["Mo", 0.4063, 0.0125, 0.0653], ["S", 0.0728, 0.6795, 0.9992], ["S", 0.0732, 0.6801, 0.1304], ["Mo", 0.2413, 0.1799, 0.0646], ["S", 0.9065, 0.8464, 0.9993], ["S", 0.9074, 0.8464, 0.1305], ["Mo", 0.4067, 0.5129, 0.0643], ["S", 0.0731, 0.1785, 0.9997], ["S", 0.0744, 0.18, 0.1302], ["Mo", 0.5728, 0.8457, 0.0651], ["S", 0.2401, 0.5145, 0.9992], ["S", 0.2404, 0.5132, 0.1302], ["Mo", 0.5737, 0.347, 0.0656], ["S", 0.2407, 0.0129, 0.9991], ["S", 0.2396, 0.0129, 0.1305], ["Mo", 0.7405, 0.6804, 0.065], ["S", 0.4084, 0.3465, 0.9993], ["S", 0.4065, 0.3468, 0.1306], ["Mo", 0.9069, 0.012, 0.0653], ["S", 0.5739, 0.6803, 0.999], ["S", 0.5723, 0.6788, 0.13], ["Mo", 0.7418, 0.1798, 0.0658], ["S", 0.4067, 0.8465, 0.9994], ["S", 0.4063, 0.8458, 0.1307], ["Mo", 0.9069, 0.5129, 0.0649], ["S", 0.5758, 0.1801, 0.0018], ["S", 0.5736, 0.1794, 0.1311], ["Mo", 0.0732, 0.8468, 0.0646], ["S", 0.74, 0.513, 0.9995], ["S", 0.7407, 0.5136, 0.1302], ["Mo", 0.0737, 0.3468, 0.0647], ["S", 0.7401, 0.0128, 0.9999], ["S", 0.7402, 0.0118, 0.131], ["Hf", 0.4193, 0.2413, 0.7012], ["Hf", 0.2952, 0.5968, 0.3429], ["O", 0.2228, 0.1357, 0.6446], ["O", 0.3205, 0.3344, 0.4903], ["O", 0.9289, 0.7753, 0.5513], ["O", 0.2078, 0.6826, 0.3928], ["O", 0.5077, 0.455, 0.6951], ["O", 0.9125, 0.2024, 0.7077], ["O", 0.3049, 0.4306, 0.3071], ["Hf", 0.0499, 0.1379, 0.6798], ["O", 0.1862, 0.035, 0.8298], ["O", 0.2426, 0.3568, 0.8875], ["O", 0.7288, 0.465, 0.8419], ["Hf", 0.6104, 0.2092, 0.5709], ["O", 0.1649, 0.4461, 0.4039], ["Hf", 0.4633, 0.4136, 0.3661], ["O", 0.083, 0.7444, 0.4627], ["O", 0.6953, 0.1464, 0.844], ["O", 0.6781, 0.8904, 0.4009], ["Sr", 0.9866, 0.6757, 0.3563], ["Hf", 0.9824, 0.9551, 0.8182], ["O", 0.9359, 0.1254, 0.4142], ["Hf", 0.6523, 0.7064, 0.4416], ["O", 0.1399, 0.5901, 0.2916], ["O", 0.4759, 0.735, 0.2997], ["O", 0.9776, 0.5052, 0.5491], ["O", 0.5088, 0.255, 0.3774], ["O", 0.2168, 0.2294, 0.7345], ["O", 0.7509, 0.6729, 0.7599], ["O", 0.3717, 0.9465, 0.3625], ["Hf", 0.8594, 0.1639, 0.7913], ["O", 0.8752, 0.3557, 0.7818], ["O", 0.514, 0.7262, 0.8199], ["O", 0.792, 0.9706, 0.8519], ["Hf", 0.223, 0.2051, 0.5627], ["O", 0.8639, 0.8579, 0.4632], ["O", 0.6242, 0.6263, 0.53], ["O", 0.0359, 0.1717, 0.8216], ["O", 0.7442, 0.7049, 0.229], ["O", 0.5833, 0.5069, 0.3038], ["O", 0.2571, 0.0114, 0.4461], ["O", 0.8742, 0.554, 0.6727], ["O", 0.9026, 0.7874, 0.8682], ["O", 0.4989, 0.9522, 0.4753], ["O", 0.5347, 0.244, 0.4977], ["Sr", 0.2496, 0.5768, 0.8375], ["Hf", 0.9327, 0.2766, 0.5579], ["O", 0.0861, 0.1074, 0.4999], ["O", 0.3131, 0.8101, 0.6204], ["Sr", 0.6842, 0.009, 0.6601], ["O", 0.3963, 0.9262, 0.8351], ["O", 0.4632, 0.1617, 0.63], ["O", 0.7928, 0.2666, 0.6209], ["O", 0.358, 0.6038, 0.5976], ["Hf", 0.8743, 0.3811, 0.6959], ["Hf", 0.5238, 0.4196, 0.5141], ["O", 0.7432, 0.6805, 0.6311], ["Hf", 0.0665, 0.909, 0.49], ["O", 0.9296, 0.976, 0.7388], ["Sr", 0.5939, 0.991, 0.3234], ["Hf", 0.1355, 0.2664, 0.4392], ["Hf", 0.7134, 0.0339, 0.4646], ["O", 0.7735, 0.727, 0.3678], ["O", 0.6734, 0.9956, 0.7582], ["O", 0.6255, 0.8322, 0.5023], ["O", 0.0762, 0.2417, 0.6035], ["Hf", 0.3099, 0.8621, 0.4401], ["O", 0.8998, 0.9549, 0.6365], ["Hf", 0.2287, 0.8658, 0.7834], ["O", 0.0689, 0.9397, 0.3635], ["O", 0.2127, 0.006, 0.5563], ["Hf", 0.8771, 0.5906, 0.5895], ["Hf", 0.4522, 0.8061, 0.5517], ["Hf", 0.2626, 0.254, 0.8165], ["O", 0.2824, 0.7, 0.4996], ["Hf", 0.2725, 0.6433, 0.6689], ["Hf", 0.256, 0.9578, 0.6339], ["O", 0.7618, 0.2348, 0.5041], ["O", 0.4641, 0.6617, 0.698], ["O", 0.8308, 0.0599, 0.5418], ["O", 0.4455, 0.2598, 0.7871], ["O", 0.4696, 0.5992, 0.3951], ["O", 0.3093, 0.0105, 0.7185], ["O", 0.0182, 0.814, 0.7651], ["O", 0.0829, 0.4812, 0.6772], ["Hf", 0.8902, 0.9481, 0.3719], ["Hf", 0.6502, 0.7149, 0.299], ["O", 0.4798, 0.1856, 0.8814], ["Hf", 0.7839, 0.8474, 0.5617], ["O", 0.6896, 0.4335, 0.5685], ["O", 0.2569, 0.2427, 0.3806], ["O", 0.6134, 0.4889, 0.4353], ["Hf", 0.8901, 0.792, 0.692], ["Hf", 0.2919, 0.0775, 0.3616], ["O", 0.2721, 0.7353, 0.7421], ["O", 0.0918, 0.68, 0.832], ["Hf", 0.5755, 0.926, 0.8276], ["O", 0.0746, 0.3641, 0.4992], ["O", 0.4161, 0.3818, 0.5893], ["Hf", 0.0875, 0.5455, 0.4643], ["O", 0.7916, 0.9313, 0.3002], ["O", 0.0599, 0.8176, 0.6521], ["O", 0.5537, 0.0086, 0.5783], ["O", 0.6445, 0.279, 0.7229], ["O", 0.3067, 0.1121, 0.2803], ["Hf", 0.5214, 0.5805, 0.6256], ["O", 0.6918, 0.1509, 0.4002], ["Hf", 0.6853, 0.3086, 0.4321], ["Hf", 0.6391, 0.2829, 0.8077], ["O", 0.607, 0.8018, 0.6062], ["Hf", 0.8967, 0.6454, 0.8201], ["Hf", 0.5371, 0.5993, 0.7615], ["O", 0.8887, 0.4678, 0.4236], ["O", 0.3641, 0.4586, 0.7959], ["H", 0.7131, 0.6069, 0.2232], ["H", 0.1328, 0.5633, 0.2529], ["H", 0.2899, 0.1353, 0.2437], ["H", 0.2234, 0.3385, 0.3111], ["H", 0.5254, 0.1859, 0.9164], ["H", 0.1707, 0.2954, 0.9134], ["H", 0.8164, 0.0034, 0.8901], ["H", 0.4215, 0.0856, 0.8711]]}, "definitions": "The barrier for holes is the channel's valence edge less the insulator's, and that for electrons is the insulator's conduction edge less the channel's. By our own rule, the glass's valence edge passes over one filled level for every 20 anions, which in oxides usually puts it 0.2 to 0.7 eV under the highest, and with nitrogen can put it further. Its conduction edge passes over up to as many empty levels that are spread over fewer than ten atoms.", "run_times": ["r²SCAN and HSE06 on the channel in our DFT code, 2 runs (3 to 12 atoms): 8 to 30 s each on 16 vCPUs (AMD EPYC, Intel Xeon).", "melt, quench and vibrations of the glass with PET-MAD, 6 runs (99 atoms): 795 to 2,281 s each on 4 vCPUs (AMD EPYC, Intel Xeon).", "r²SCAN relaxation of the glass in our DFT code, 6 runs (99 atoms): 167 to 501 s each on 16 vCPUs (AMD EPYC, Intel Xeon).", "levels of the glass in our DFT code, once with HSE06 and twice with dielectric-dependent PBE0, 6 runs (99 atoms): 521 to 1,054 s each on 16 vCPUs (AMD EPYC).", "melt and quench of the film with PET-MAD, 16 runs (122 atoms): 1,901 to 2,333 s each on 4 vCPUs (AMD EPYC).", "relaxation of the sheet on the film with PET-MAD and D3, 16 runs (158 atoms): 383 to 559 s each on 4 vCPUs (AMD EPYC).", "r²SCAN+rVV10 relaxation of the stack in our DFT code, 15 runs (158 atoms): 84 to 326 s each on 16 vCPUs (AMD EPYC, Intel Xeon).", "r²SCAN+rVV10 relaxation of the stack in our DFT code, with no result as it stopped with an error, 2 runs: 316 to 386 s each on 16 vCPUs (AMD EPYC, Intel Xeon)."]}